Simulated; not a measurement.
{"formula": "Cu3VS4", "space_group": "P-43m", "property": "the gap, split-off energies, and Rashba and valley splittings of an insulator", "method": {"name": "a study of the band edges with spin–orbit coupling, starting from the crystal as relaxed in r²SCAN", "program": "dft", "settings": {"functional": "r2SCAN"}, "run_in": "r²SCAN with spin–orbit coupling", "as_run": ["The DFT code calculated the crystal again in r²SCAN with spin–orbit coupling, self-consistently and with no atom moved."], "in_general": "The DFT code finds the band edges self-consistently with spin–orbit coupling, on the ground state's structure. A Rashba or other linear coefficient is half the slope at which the spins' branches part, from where time reversal joins them. In r²SCAN, split-off energies lie typically 5% under the measurements in Carrier and Wei (arXiv:cond-mat/0403409). One giant Rashba splitting matches Sakano's photoemission (arXiv:1205.3005). The gaps are too narrow. The DFT code gives the levels and spins. Our own scripts take their differences and slopes, and take the crystal field out of a split-off energy by Hopfield's model."}, "notes": ["The DFT code calculated the crystal again in r²SCAN with spin–orbit coupling, self-consistently and with no atom moved."], "structure": {"cell": {"a": 5.377}, "sites": [["Cu", "3c", 0, 0.5, 0.5], ["V", "1b", 0.5, 0.5, 0.5], ["S", "4e", 0.2634, 0.2634, 0.2634]], "relaxed_in": "r²SCAN", "starting_structure": "a measured one from the Crystallography Open Database"}, "values": {"band_gap_with_spin–orbit_coupling_in_r²SCAN_in_eV": 1.16, "split-off_energy_of_the_valence_edge_in_r²SCAN_in_eV": 0.048, "spin_splitting_at_the_valence_edge_in_r²SCAN_in_meV": 0, "linear_coefficient_of_the_valence_edge's_spin_splitting_in_r²SCAN_in_eV_Å": 0, "share_of_Rashba's_pattern_in_the_valence_edge's_spins_in_r²SCAN_in_%": 0, "share_of_the_valence_edge's_spins_on_one_axis_in_r²SCAN_in_%": null, "overall_share_of_the_valence_edge's_spins_on_one_axis_in_r²SCAN_in_%": null, "split-off_energy_of_the_conduction_edge_in_r²SCAN_in_eV": null, "spin_splitting_at_the_conduction_edge_in_r²SCAN_in_meV": 1, "linear_coefficient_of_the_conduction_edge's_spin_splitting_in_r²SCAN_in_eV_Å": 0.04, "share_of_Rashba's_pattern_in_the_conduction_edge's_spins_in_r²SCAN_in_%": 0, "share_of_the_conduction_edge's_spins_on_one_axis_in_r²SCAN_in_%": null, "overall_share_of_the_conduction_edge's_spins_on_one_axis_in_r²SCAN_in_%": null, "valley_splitting_of_the_valence_edge_in_r²SCAN_in_meV": 0}, "notes_on_the_results": {"notes": ["Band gap with the coupling: 1.16 eV, indirect, from R to a point near k = (0.5, 0.01, 0.01), against 1.19 eV without it. Here k is in the reciprocal axes of the conventional cell.", "Without the coupling, the valence edge at R is a threefold level. With it, the edge there is twofold, counting spins, and a fourfold level lies 48 meV lower, which is the split-off energy. The coupling has the reverse of its sign in p orbitals, so papers often give this energy a minus sign.", "Without the coupling, the conduction edge isn't a threefold level that lies clear of the other bands, so it gets no split-off energy.", "Spins at the valence edge: the band's two branches lie within 1 meV of each other. Near R they have no splitting that is linear in k, or one with a coefficient under 0.05 eV Å.", "Spins at the conduction edge: the band's two branches lie within 1 meV of each other. Near X they have no splitting that is linear in k, or one with a coefficient under 0.05 eV Å."]}, "run_times": {"this_calculation": ["r²SCAN+SOC single point with band energies (8 atoms, 54 k-points, with a search for the band edges over many further k-points): 44 s on 16 vCPUs (Intel Xeon)."]}}